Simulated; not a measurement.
{"series": "Ions by the loss of H from WCpₙH2, in the gas", "what_changes": "the number of Cp ligands, n", "about": "These values are gathered from the members' own records, and the series may have further members that aren't given here. A pair of members is compared in the methods that have both. The methods disagree on it if two put it in opposite orders, each by more than any stated margin, and it's otherwise too close to tell if one is within that margin. Signs are counted likewise. A percentage is null where the mean size is within the margin. Agreement between methods doesn't show that they're right.", "quantities": [{"quantity": "the threshold at 0 K of dissociative attachment, with the electron on what is lost, in eV", "methods_and_checks": ["A threshold is the least energy that an electron has to bring for the parts at rest, with no barrier or resonance calculated, and a negative one means that the step gives out energy. Single points in PySCF, in a triple-zeta basis with diffuse functions (quadruple zeta for CCSD(T)), on ωB97X-D3(BJ) structures, with a shared spin–orbit shift and, unless the value is vertical, zero-point energy. A member may never have been made. Each ion has the lowest form that any start reached. Other isomers weren't searched for, and may lie lower. Thresholds of attachment aren't checked against measurements."], "members": [{"member": "e⁻ + WH2 → WH + H⁻", "ωB97M-V": 2.15, "PBE0-D3(BJ)": 2.17, "r²SCAN-D4": 2.16, "B2GP-PLYP-D3(BJ)": 2.32, "CCSD(T)": 2.09}, {"member": "e⁻ + WCpH2 → WCpH + H⁻", "note": "The methods disagree on the spin of WCpH2: the doublet is lower in B2GP-PLYP-D3(BJ), by up to 0.05 eV. The relaxed WCpH2 is taken as the quartet in every method. ", "ωB97M-V": 2.35, "PBE0-D3(BJ)": 2.35, "r²SCAN-D4": 2.32, "B2GP-PLYP-D3(BJ)": 2.34, "CCSD(T)": 2.24}, {"member": "e⁻ + WCp2H2 → WCp2H + H⁻", "ωB97M-V": 2.31, "PBE0-D3(BJ)": 2.43, "r²SCAN-D4": 2.38, "B2GP-PLYP-D3(BJ)": 2.62}], "agreement": {"margin": 0.05, "all methods": {"on_each_member's_sign": {"agree": 3, "disagree": 0}, "on_each_pair's_order": {"agree": 1, "disagree": 0, "too_close_to_tell": 2}}, "PBE0-D3(BJ) against ωB97M-V": {"on_each_member's_sign": {"agree": 3, "disagree": 0}, "on_each_pair's_order": {"agree": 2, "disagree": 0, "too_close_to_tell": 1}, "mean_difference": 0.0467, "mean_absolute_difference_as_percent_of_the_mean_size": 2.1, "mean_absolute_difference_in_changes_between_members_as_percent_of_their_mean_size": 60.0}, "r²SCAN-D4 against ωB97M-V": {"on_each_member's_sign": {"agree": 3, "disagree": 0}, "on_each_pair's_order": {"agree": 2, "disagree": 0, "too_close_to_tell": 1}, "mean_difference": 0.0167, "mean_absolute_difference_as_percent_of_the_mean_size": 1.6, "mean_absolute_difference_in_changes_between_members_as_percent_of_their_mean_size": 50.0}, "B2GP-PLYP-D3(BJ) against ωB97M-V": {"on_each_member's_sign": {"agree": 3, "disagree": 0}, "on_each_pair's_order": {"agree": 1, "disagree": 0, "too_close_to_tell": 2}, "mean_difference": 0.157, "mean_absolute_difference_as_percent_of_the_mean_size": 7.2, "mean_absolute_difference_in_changes_between_members_as_percent_of_their_mean_size": 160.0}, "CCSD(T) against ωB97M-V": {"on_each_member's_sign": {"agree": 2, "disagree": 0}, "on_each_pair's_order": {"agree": 1, "disagree": 0}, "mean_difference": -0.085, "mean_absolute_difference_as_percent_of_the_mean_size": 3.8, "mean_absolute_difference_in_changes_between_members_as_percent_of_their_mean_size": 25.0}}}, {"quantity": "the threshold at 0 K of dissociative ionisation, in eV", "methods_and_checks": ["A threshold is the least energy that an electron has to bring for the parts at rest, with no barrier or resonance calculated, and a negative one means that the step gives out energy. Single points in PySCF, in a triple-zeta basis with diffuse functions (quadruple zeta for CCSD(T)), on ωB97X-D3(BJ) structures, with a shared spin–orbit shift and, unless the value is vertical, zero-point energy. A member may never have been made. Each ion has the lowest form that any start reached. Other isomers weren't searched for, and may lie lower. The check that follows covers only the members that are marked as within it. On 16 measured thresholds of dissociative ionisation (of halomethanes, three hydrides and three carbonyls), ωB97M-V is off by a mean of 0.25 eV (2.1%), which passes the limit of 3% that was set beforehand, as do its trends."], "members": [{"member": "e⁻ + WH2 → WH⁺ + H + 2 e⁻", "ωB97M-V": 10.83, "PBE0-D3(BJ)": 10.88, "r²SCAN-D4": 11.04, "B2GP-PLYP-D3(BJ)": 10.73, "CCSD(T)": 10.79}, {"member": "e⁻ + WCpH2 → WCpH⁺ + H + 2 e⁻", "note": "The methods disagree on the spin of WCpH2: the doublet is lower in B2GP-PLYP-D3(BJ), by up to 0.05 eV. The relaxed WCpH2 is taken as the quartet in every method. ", "ωB97M-V": 9.42, "PBE0-D3(BJ)": 9.2, "r²SCAN-D4": 9.27, "B2GP-PLYP-D3(BJ)": 9.2, "CCSD(T)": 9.32}, {"member": "e⁻ + WCp2H2 → WCp2H⁺ + H + 2 e⁻", "ωB97M-V": 8.93, "PBE0-D3(BJ)": 8.91, "r²SCAN-D4": 9.0, "B2GP-PLYP-D3(BJ)": 9.12}], "agreement": {"margin": 0.05, "all methods": {"on_each_member's_sign": {"agree": 3, "disagree": 0}, "on_each_pair's_order": {"agree": 3, "disagree": 0}}, "PBE0-D3(BJ) against ωB97M-V": {"on_each_member's_sign": {"agree": 3, "disagree": 0}, "on_each_pair's_order": {"agree": 3, "disagree": 0}, "mean_difference": -0.0633, "mean_absolute_difference_as_percent_of_the_mean_size": 1.0, "mean_absolute_difference_in_changes_between_members_as_percent_of_their_mean_size": 14.2}, "r²SCAN-D4 against ωB97M-V": {"on_each_member's_sign": {"agree": 3, "disagree": 0}, "on_each_pair's_order": {"agree": 3, "disagree": 0}, "mean_difference": 0.0433, "mean_absolute_difference_as_percent_of_the_mean_size": 1.5, "mean_absolute_difference_in_changes_between_members_as_percent_of_their_mean_size": 18.9}, "B2GP-PLYP-D3(BJ) against ωB97M-V": {"on_each_member's_sign": {"agree": 3, "disagree": 0}, "on_each_pair's_order": {"agree": 3, "disagree": 0}, "mean_difference": -0.0433, "mean_absolute_difference_as_percent_of_the_mean_size": 1.7, "mean_absolute_difference_in_changes_between_members_as_percent_of_their_mean_size": 21.6}, "CCSD(T) against ωB97M-V": {"on_each_member's_sign": {"agree": 2, "disagree": 0}, "on_each_pair's_order": {"agree": 1, "disagree": 0}, "mean_difference": -0.07, "mean_absolute_difference_as_percent_of_the_mean_size": 0.7, "mean_absolute_difference_in_changes_between_members_as_percent_of_their_mean_size": 4.3}}}, {"quantity": "the threshold at 0 K of dissociative attachment, with the electron on what remains, in eV", "methods_and_checks": ["A threshold is the least energy that an electron has to bring for the parts at rest, with no barrier or resonance calculated, and a negative one means that the step gives out energy. Single points in PySCF, in a triple-zeta basis with diffuse functions (quadruple zeta for CCSD(T)), on ωB97X-D3(BJ) structures, with a shared spin–orbit shift and, unless the value is vertical, zero-point energy. A member may never have been made. Each ion has the lowest form that any start reached. Other isomers weren't searched for, and may lie lower. Thresholds of attachment aren't checked against measurements."], "members": [{"member": "e⁻ + WH2 → WH⁻ + H", "note": "In the reference determinant of B2GP-PLYP-D3(BJ), WH⁻ is a mixture of spins (⟨S²⟩ is 6.48, against 6.00 for a pure quintet), which makes B2GP-PLYP-D3(BJ) less sure.", "ωB97M-V": 1.92, "PBE0-D3(BJ)": 2.01, "r²SCAN-D4": 2.09, "B2GP-PLYP-D3(BJ)": 1.99, "CCSD(T)": 1.8}, {"member": "e⁻ + WCpH2 → WCpH⁻ + H", "note": "The methods disagree on the spin of WCpH2: the doublet is lower in B2GP-PLYP-D3(BJ), by up to 0.05 eV. The relaxed WCpH2 is taken as the quartet in every method. ωB97M-V is 0.35 eV from CCSD(T) for this value, so the main value is unsure. Its own record has more doubts.", "ωB97M-V": 2.34, "PBE0-D3(BJ)": 2.25, "r²SCAN-D4": 2.26, "B2GP-PLYP-D3(BJ)": 1.94, "CCSD(T)": 1.98}, {"member": "e⁻ + WCp2H2 → WCp2H⁻ + H", "ωB97M-V": 2.57, "PBE0-D3(BJ)": 2.47, "r²SCAN-D4": 2.48, "B2GP-PLYP-D3(BJ)": 2.38, "CCSD(T)": 2.42}], "agreement": {"margin": 0.05, "all methods": {"on_each_member's_sign": {"agree": 3, "disagree": 0}, "on_each_pair's_order": {"agree": 2, "disagree": 0, "too_close_to_tell": 1}}, "PBE0-D3(BJ) against ωB97M-V": {"on_each_member's_sign": {"agree": 3, "disagree": 0}, "on_each_pair's_order": {"agree": 3, "disagree": 0}, "mean_difference": -0.0333, "mean_absolute_difference_as_percent_of_the_mean_size": 4.1, "mean_absolute_difference_in_changes_between_members_as_percent_of_their_mean_size": 29.2}, "r²SCAN-D4 against ωB97M-V": {"on_each_member's_sign": {"agree": 3, "disagree": 0}, "on_each_pair's_order": {"agree": 3, "disagree": 0}, "mean_difference": 0.0, "mean_absolute_difference_as_percent_of_the_mean_size": 5.0, "mean_absolute_difference_in_changes_between_members_as_percent_of_their_mean_size": 40.0}, "B2GP-PLYP-D3(BJ) against ωB97M-V": {"on_each_member's_sign": {"agree": 3, "disagree": 0}, "on_each_pair's_order": {"agree": 2, "disagree": 0, "too_close_to_tell": 1}, "mean_difference": -0.173, "mean_absolute_difference_as_percent_of_the_mean_size": 9.7, "mean_absolute_difference_in_changes_between_members_as_percent_of_their_mean_size": 72.3}, "CCSD(T) against ωB97M-V": {"on_each_member's_sign": {"agree": 3, "disagree": 0}, "on_each_pair's_order": {"agree": 3, "disagree": 0}, "mean_difference": -0.21, "mean_absolute_difference_as_percent_of_the_mean_size": 9.2, "mean_absolute_difference_in_changes_between_members_as_percent_of_their_mean_size": 36.9}}}]}